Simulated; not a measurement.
{"formula": "Be2Ge2AsP3", "space_group": "C2", "property": "point defect", "of": {"defect": "P on As's site"}, "method": {"name": "r²SCAN supercell at one k-point, searched from several starting structures in PBEsol, corrected for its size, and set against HSE06's band edges", "program": "VASP 6.6.1, with our DFT code for the band edges and the permittivity, and pydefect 0.10.1 for the correction", "known_error": "This sort of defect wasn't checked systematically, but donors' levels deeper than 0.1 eV were 0.4 eV from measured ones on average, and anion vacancies' 0.6 eV; formation energies were 0.5 eV off for Schottky and Frenkel pairs, nearly all in halides, and a like calculation of neutral oxygen vacancies was 0.8 eV off."}, "notes": ["Charges from +2 to −2 were calculated, in a supercell of 48 atoms whose images lie 9.8 Å apart. There, at one mean-value k-point, away from Γ, VASP relaxed 15 defect structures with PBEsol, and then, with r²SCAN, the best at each charge that the defect held. A relaxation stops, often at its first step in the second functional, once it is predicted to gain under 4 meV more in the first or 8 meV in the second, and that gain is counted. One that runs out of steps may have up to 50 meV left. The size correction (after Kumagai and Oba) uses a static permittivity of 11.0 to 11.3 by axis.", "An electron that might trap itself beside it wasn't sought. Only the nearest neighbours are listed, so longer bonds may be left out."], "structure": {"cell": {"a": 11.739, "b": 5.235, "c": 5.241, "beta": 116.47}, "sites": [["Be", "4c", 0.1283, 0, 0.87], ["Ge", "4c", 0.1265, 0.513, 0.3815], ["As", "2a", 0, 0.2265, 0], ["P", "2b", 0, 0.7838, 0.5], ["P", "4c", 0.2499, 0.2571, 0.7739]], "relaxed_in": "r²SCAN", "starting_structure": "a calculated one from the Open Quantum Materials Database"}, "values": {"host_band_gap_eV": 1.48, "stable_charges": [0], "transition_levels": [], "formation_energy_with_fermi_level_at_valence_band_top_eV": {"0": -0.04}, "formation_energy_with_fermi_level_in_mid_gap_eV": -0.04, "growth_for_these_energies": {"favours_the_defect": "most", "chemical_potentials_from_elements_at_0_K_eV": {"P": -0.21, "As": -0.01}, "in_equilibrium_with": ["solid BeGeAs₂ from the Materials Project", "solid BeGeP₂ from the Materials Project"]}}, "ground_state": {"method": "r²SCAN", "program": "our DFT code", "energy_above_hull_meV_per_atom": 4, "magnetic_order": "none"}, "notes_on_the_results": {"notes": ["Aligned by the mean electrostatic potential, HSE06's valence-band top lies 0.26 eV below r²SCAN's, and its conduction-band bottom 0.17 eV above r²SCAN's, whose gap is 1.04 eV with the supercell's settings. Unless it is said below, a deep level stays put while those edges move, so its depth changes by that edge's shift.", "The defect is neutral at every Fermi level, with no level in the gap.", "At a charge of 0, it has 2 Be at 2.18 Å and 2 Ge at 2.34 Å, where As had 2 Be at 2.25 Å and 2 Ge at 2.41 Å.", "These energies put the crystal 4 meV per atom above its competing phases of other formulas, which is within the functional's error, so it is taken as level with them, which narrows the chemical potentials' range or fixes them.", "When neutral it costs about nothing, so it mixes freely with the host.", "The remaining notes are on the crystal's structure and ground state.", "At its size, the gap in r²SCAN is typically 20 to 40% too narrow, by our tests, and can be under half the real one."]}, "run_times": {"this_property": ["Our DFT code, r²SCAN single point, 2 runs (8 atoms): 6 s (72 k-points) and 11 s (245 k-points) on 4 vCPUs (AMD EPYC).", "Our DFT code, HSE06 single point with band energies (8 atoms, 5×5×5 k-mesh, bands at 3 k-points): 60 s on 16 vCPUs (AMD EPYC).", "Our DFT code, r²SCAN single point with band energies (8 atoms, 128 k-points, bands at 4 k-points): 6 s on 4 vCPUs (AMD EPYC 9R45).", "Our DFT code, r²SCAN DFPT Γ-point phonons, permittivity and Born charges with their ground state (8 atoms, 147 k-points, 9×9×9 k-mesh for the density and further k-points of its own for the field's response): 51 s on 16 vCPUs (AMD EPYC).", "pydefect, finite-size charge corrections, 12 runs: 2 to 3 s each on 4 vCPUs (AMD EPYC), summing to 34 s.", "Its runs, timed or not, include those on the perfect crystal, and any on an element, but not those behind its hull of competing phases."]}}